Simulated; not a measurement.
{"material": "A free film of polar orthorhombic (Pca2₁) Hf0.5Zr0.5O2 with (010) faces, 6 layers of cations thick, in a 2×1 cell, at its crystal's own lattice, bare, doped with 1 × (2 La for Hf and 1 O vacancy) in the cell", "series": ["A free film of Hf0.5Zr0.5O2, 6 layers of cations thick, with 4 in each, at its crystal's own lattice, doped with 1 × (2 La for Hf and 1 O vacancy) in the cell. What changes is the phase and its face.", "A free film of a compound in the phase polar orthorhombic (Pca2₁) with (010) faces, 6 layers of cations thick, in a 2×1 cell, at its crystal's own lattice, bare, doped with 1 × (2 La for the host's cation and 1 O vacancy) in the cell. What changes is the compound.", "A free film of polar orthorhombic (Pca2₁) Hf0.5Zr0.5O2 with (010) faces, 6 layers of cations thick, in a 2×1 cell, at its crystal's own lattice, bare, doped with 1 × (a dopant's neutral group) in the cell. What changes is the dopant."], "method": "Plane-wave PAW DFT in VASP 6.6.1, with static nuclei and a 600 eV cutoff, on a neutral periodic film of Zr12Hf10La2O47 with 14 Å of vacuum and a dipole correction. It was cut from the crystal's r²SCAN+rVV10 structure (indexed on a cell of 5.248, 5.039 and 5.061 Å at 90.0°, 90.2° and 90.0°), with a face of 10.123 × 5.248 Å at 90.2°. Hf and Zr fill alternate planes, which cross the film. Energies are on a 1×2 k-mesh that is shifted off Γ. Levels are on a 1×2 one with Γ, which can miss a band's edge, and so are HSE06's energies, as differences from r²SCAN+rVV10's. One-shot HSE06 is HSE06's energy and levels on r²SCAN+rVV10's orbitals, without self-consistency. There is no vibrational energy, substrate or electrode. The cell has 24 cation sites, 4 in each layer, so the dopants aren't dilute. At each depth the learned potential PET-MAD, with an electrostatic term of ours, searched their sites and surroundings, from the undoped film's r²SCAN+rVV10 structure. The dopants stay in the named layers of cations, or for an anion beside them, and anything that only balances their charge may lie about a layer further. The middle is only 2 layers under a face's, so it isn't the bulk. It is both central layers, which dopants may share, so the sign of the vacuum's step there can depend on which the search took. A dopant may also take a Zr's place, and that Zr then takes a nearby Hf's in its layer. r²SCAN+rVV10 relaxed the lowest few, with every atom free and steps from PET-MAD, and the other functionals' values are single points on the lowest that keeps the phase, or failing that the lowest. For the solution energy the undoped film takes up 2 cations of hexagonal La2O3 and gives off 2 cations of monoclinic HfO2. By our own mark, a doped film keeps its phase if the bonds of the half of its cations that lie furthest from the dopants are, as vectors, within 0.16 Å of the undoped film's on average.", "known_errors": ["r²SCAN+rVV10's segregation energies, against 4 estimated from annealed surfaces (Y in ZrO2 and Al2O3, Ca in MgO and Mg in Al2O3): 143% off on average (our mark is 50%), and 3 are too large in size; 4 of 4 have the right sign. This missed our marks. Their trends across dopants, and the solution energies, are unchecked.", "The crystals' ionisation energies in HSE06, one-shot or self-consistent, against 9 from photoemission on oxides and GaN: 7% off on average (our mark is 10%), and 3 are too large in size; the changes between them are 71% off (mark 50%), and 24 of 27 go the right way. This missed our marks.", "A search with twice the effort, from another seed, found a lower form, by over 0.05 eV a cell, in 3 of 35 of the dopants' depths that keep their phase. The largest gain was 1.05 eV a cell, or 70% of their mean solution energy.", "In PBEsol, Quantum ESPRESSO's energies for each area differ from VASP's by 1.1% on average, in 82 of our bare films.", "On average over the 306 of our bare Hf0.5Zr0.5O2 films that had both, one-shot HSE06 differs from self-consistent HSE06 by 0.2% in the energy for each area, +0.05 eV (+0.6%) in the ionisation energy and +0.13 eV (+2.4%) in the gap.", "A dopant's own empty level may be further off. One-shot gaps are wider than self-consistent ones by 10% in TiO2, 32% in CeO2, and within 5% of them in our other compounds that had both.", "A doped film often has several nearly tied forms, and which is lowest can change the vacuum's step by 1 eV, or as much as its whole size."], "doubts": ["Some of these results are doubtful; see the notes after them."], "thickness_at_the_crystal's_density_nm": 1.51, "segregation_energy_eV_per_La": {"about": "The film's energy with the dopants there, over that with them in its middle.", "in the top layer": {"r²SCAN+rVV10": -0.751, "r²SCAN": -0.694, "PBEsol": -0.515, "LDA": -0.551, "one-shot HSE06": -0.59, "methods_agree_on_the_sign": "yes"}, "in the second layer": {"r²SCAN+rVV10": -0.526, "r²SCAN": -0.561, "PBEsol": -0.473, "LDA": -0.397, "one-shot HSE06": -0.606, "methods_agree_on_the_sign": "yes"}}, "about_the_edges": "Against the vacuum beside each face. The film's own edges are its last filled and first empty levels, wherever in the film they lie.", "the_undoped_film's_own_edges_eV": {"r²SCAN+rVV10": {"top": {"ionisation_energy": 8.07, "electron_affinity": 3.9}, "bottom": {"ionisation_energy": 8.07, "electron_affinity": 3.9}, "gap": 4.18}, "one-shot HSE06": {"top": {"ionisation_energy": 8.84, "electron_affinity": 3.45}, "bottom": {"ionisation_energy": 8.84, "electron_affinity": 3.45}, "gap": 5.4}}, "about_the_sites": "Coordinations are Hoppe's effective ones, with their weighted bond lengths, and charges are Bader's. A vacancy's place is the undoped film's O site that is left over when the others are paired with the doped film's anions. Those often move so that two or more sites share the vacancy, and another of them, a few Å away, could then as well have been given.", "with_the_dopants": {"in the top layer": {"search": "PET-MAD relaxed 898 starts, of which 0 left the phase, and r²SCAN+rVV10 relaxed 3. Of PET-MAD's starts, 6 came from the forms that like dopants or hosts take. The others ended +0.01 and +0.04 eV from this one.", "r²SCAN+rVV10_change_in_the_bonds_far_from_them_A": 0.02, "that_change_in_each_layer_from_the_top_A": [1.03, 0.52, 0.15, 0.03, 0.01, 0.0], "solution_energy_eV_per_La": {"r²SCAN+rVV10": -0.67, "r²SCAN": -0.612, "PBEsol": -0.546, "LDA": -0.652, "one-shot HSE06": -0.563, "methods_agree_on_the_sign": "yes"}, "change_from_the_undoped_film_in_the_top's_vacuum_over_the_bottom's_eV": {"r²SCAN+rVV10": -2.21, "r²SCAN": -2.22, "PBEsol": -2.06, "LDA": -2.06}, "the_film's_own_edges_eV": {"r²SCAN+rVV10": {"top": {"ionisation_energy": 5.86, "electron_affinity": 1.8}, "bottom": {"ionisation_energy": 8.07, "electron_affinity": 4.0}, "gap": 4.07}, "one-shot HSE06": {"top": {"ionisation_energy": 6.63, "electron_affinity": 1.39}, "bottom": {"ionisation_energy": 8.84, "electron_affinity": 3.6}, "gap": 5.24}}, "r²SCAN+rVV10_sites": [{"what": "La", "depth_under_the_top_layer_A": -0.22, "coordination": 5.4, "bond_A": 2.401, "bader_charge_e": 2.16}, {"what": "La", "depth_under_the_top_layer_A": -0.32, "distances_to_those_before_A": [4.65], "coordination": 5.6, "bond_A": 2.436, "bader_charge_e": 2.16}, {"what": "O vacancy", "depth_under_the_top_layer_A": -1.1, "distances_to_those_before_A": [4.43, 2.61]}]}, "in the second layer": {"search": "PET-MAD relaxed 875 starts, of which 10 left the phase, and r²SCAN+rVV10 relaxed 6. Of PET-MAD's starts, 7 came from the forms that like dopants or hosts take. The others ended +0.98, +1.03, +1.05, +1.26 and +1.32 eV from this one.", "r²SCAN+rVV10_change_in_the_bonds_far_from_them_A": 0.12, "that_change_in_each_layer_from_the_top_A": [1.04, 0.88, 0.48, 0.24, 0.08, 0.02], "solution_energy_eV_per_La": {"r²SCAN+rVV10": -0.446, "r²SCAN": -0.479, "PBEsol": -0.504, "LDA": -0.498, "one-shot HSE06": -0.579, "methods_agree_on_the_sign": "yes"}, "change_from_the_undoped_film_in_the_top's_vacuum_over_the_bottom's_eV": {"r²SCAN+rVV10": -0.46, "r²SCAN": -0.45, "PBEsol": -0.41, "LDA": -0.41}, "the_film's_own_edges_eV": {"r²SCAN+rVV10": {"top": {"ionisation_energy": 7.65, "electron_affinity": 3.46}, "bottom": {"ionisation_energy": 8.11, "electron_affinity": 3.92}, "gap": 4.19}, "one-shot HSE06": {"top": {"ionisation_energy": 8.42, "electron_affinity": 2.99}, "bottom": {"ionisation_energy": 8.88, "electron_affinity": 3.45}, "gap": 5.43}}, "r²SCAN+rVV10_sites": [{"what": "La", "depth_under_the_top_layer_A": 2.56, "coordination": 6.8, "bond_A": 2.467, "bader_charge_e": 2.18}, {"what": "La", "depth_under_the_top_layer_A": 2.52, "distances_to_those_before_A": [4.64], "coordination": 7.1, "bond_A": 2.447, "bader_charge_e": 2.2}, {"what": "O vacancy", "depth_under_the_top_layer_A": 1.91, "distances_to_those_before_A": [1.93, 4.05]}]}, "in the middle": {"search": "PET-MAD relaxed 806 starts, of which 321 left the phase, and r²SCAN+rVV10 relaxed 4. Of PET-MAD's starts, 10 came from the forms that like dopants or hosts take. The others ended -0.59 (out of the phase), +0.02 and +0.15 eV from this one.", "r²SCAN+rVV10_change_in_the_bonds_far_from_them_A": 0.06, "that_change_in_each_layer_from_the_top_A": [0.14, 0.46, 0.63, 0.14, 0.04, 0.01], "solution_energy_eV_per_La": {"r²SCAN+rVV10": 0.08, "r²SCAN": 0.081, "PBEsol": -0.03, "LDA": -0.101, "one-shot HSE06": 0.027, "methods_agree_on_the_sign": "no"}, "change_from_the_undoped_film_in_the_top's_vacuum_over_the_bottom's_eV": {"r²SCAN+rVV10": -0.67, "r²SCAN": -0.67, "PBEsol": -0.59, "LDA": -0.6}, "the_film's_own_edges_eV": {"r²SCAN+rVV10": {"top": {"ionisation_energy": 7.41, "electron_affinity": 4.16}, "bottom": {"ionisation_energy": 8.08, "electron_affinity": 4.84}, "gap": 3.25}, "one-shot HSE06": {"top": {"ionisation_energy": 8.18, "electron_affinity": 3.72}, "bottom": {"ionisation_energy": 8.85, "electron_affinity": 4.4}, "gap": 4.46}}, "r²SCAN+rVV10_sites": [{"what": "La", "depth_under_the_top_layer_A": 5.02, "coordination": 7.5, "bond_A": 2.419, "bader_charge_e": 2.14}, {"what": "La", "depth_under_the_top_layer_A": 4.93, "distances_to_those_before_A": [4.83], "coordination": 7.6, "bond_A": 2.426, "bader_charge_e": 2.15}, {"what": "O vacancy", "depth_under_the_top_layer_A": 4.21, "distances_to_those_before_A": [4.72, 2.09]}]}}, "r²SCAN+rVV10_structure_with_the_dopants_in_the_top_layer": {"cell_A": [[10.123, 0.0, 0.0], [-0.019, 5.248, 0.0], [0.0, 0.0, 29.0]], "fractional_positions": {"O": "0.7906 0.5582 0.7581; 0.1846 0.7263 0.7565; 0.6154 0.0903 0.7536; 0.4616 0.5580 0.7059; 0.0017 0.2335 0.6870; 0.2539 0.2348 0.6834; 0.7532 0.2311 0.6763; 0.9932 0.7476 0.6709; 0.7254 0.7165 0.6705; 0.4975 0.0946 0.6661; 0.2536 0.7303 0.6609; 0.0618 0.3625 0.6037; 0.5688 0.3601 0.6003; 0.2980 0.1216 0.5987; 0.8233 0.1370 0.5972; 0.7993 0.6444 0.5794; 0.0632 0.8490 0.5771; 0.3193 0.6046 0.5744; 0.5559 0.8489 0.5738; 0.0103 0.2212 0.5083; 0.7578 0.2560 0.5074; 0.2551 0.2489 0.5073; 0.5081 0.2181 0.5070; 0.0096 0.7150 0.4957; 0.7585 0.7462 0.4946; 0.2545 0.7500 0.4940; 0.5080 0.7142 0.4924; 0.8188 0.1034 0.4290; 0.3025 0.1100 0.4264; 0.0706 0.3558 0.4258; 0.5457 0.2985 0.4195; 0.5781 0.8151 0.4058; 0.0557 0.8405 0.4027; 0.3157 0.6041 0.4006; 0.8104 0.5979 0.3990; 0.0044 0.2425 0.3398; 0.7552 0.2159 0.3392; 0.2589 0.8612 0.3305; 0.5045 0.2162 0.3276; 0.4976 0.7105 0.3274; 0.0081 0.7391 0.3157; 0.7505 0.7365 0.3149; 0.2374 0.3664 0.3064; 0.7210 0.2730 0.2532; 0.0001 0.2601 0.2486; 0.5029 0.8311 0.2427; 0.2199 0.8454 0.2419", "La": "0.8469 0.9490 0.7332; 0.3872 0.9497 0.7296", "Zr": "0.6415 0.4236 0.7216; 0.1345 0.5301 0.7036; 0.8748 0.4635 0.6363; 0.3893 0.4147 0.6354; 0.3766 0.9484 0.5419; 0.8873 0.9516 0.5399; 0.3763 0.4505 0.4605; 0.8896 0.4534 0.4579; 0.4140 0.9734 0.3749; 0.8787 0.9388 0.3676; 0.8721 0.4205 0.2892; 0.3528 0.6571 0.2751", "Hf": "0.1229 0.0234 0.6367; 0.6531 0.9945 0.6277; 0.1363 0.5141 0.5438; 0.6298 0.5164 0.5400; 0.6371 0.0140 0.4629; 0.1287 0.0187 0.4600; 0.6259 0.4951 0.3649; 0.1387 0.5429 0.3645; 0.1220 0.0576 0.2864; 0.6231 0.0032 0.2854"}}, "notes_on_the_results": {"doubts": ["With the host's own atoms put back, the film with the dopants in the top layer relaxes in PET-MAD to 0.97 eV over the undoped film, so its values probably include a lasting rearrangement of the host.", "PET-MAD hasn't shown that the film with the dopants in the second layer returns to its phase with the host's own atoms put back, so its values may include a lasting rearrangement of the host.", "The film with the dopants in the middle is only metastable. Another, in which the bonds far from them change by 0.23 Å, lies 0.59 eV a cell lower in r²SCAN+rVV10. No barrier towards the lower film was calculated, so this one may only rest on a shoulder on the way there.", "The undoped film may have such a lower form too, whether or not its own record has found one, so this doesn't show that the dopants cause it."]}, "run_times": ["a crystal's r²SCAN+rVV10 relaxation in VASP, with steps from PET-MAD, 6 runs (12 to 24 atoms): 246 to 776 s each on 16 vCPUs (AMD EPYC, Intel Xeon).", "a search of the faces with the learned potential PET-MAD, 4 runs (36 to 72 atoms): 166 to 295 s each on 16 vCPUs (AMD EPYC, Intel Xeon).", "a film's r²SCAN+rVV10 relaxation in VASP, with steps from PET-MAD, 18 runs (36 to 72 atoms): 673 to 2,459 s each on 16 vCPUs (AMD EPYC, Intel Xeon).", "a search of the dopants' sites with the learned potential PET-MAD, 12 runs (71 atoms): 278 to 1,042 s each on 32 vCPUs (AMD EPYC, Intel Xeon).", "a search of the dopants' sites with the learned potential PET-MAD, 9 runs (71 atoms): 26 to 122 s each on 8 vCPUs (AMD EPYC, Intel Xeon).", "a film's single points in VASP, in r²SCAN+rVV10, r²SCAN, PBEsol and the LDA, with Bader's charges by critic2, 4 runs (71 to 72 atoms): 1,526 to 2,860 s each on 16 vCPUs (AMD EPYC, Intel Xeon).", "a film's one-shot HSE06 single point in VASP, after one in r²SCAN+rVV10, 4 runs (71 to 72 atoms): 689 to 1,719 s each on 16 vCPUs (AMD EPYC).", "a crystal's single points in VASP, in r²SCAN+rVV10, r²SCAN, PBEsol and the LDA, with Bader's charges by critic2, 2 runs (5 to 24 atoms): 186 to 301 s each on 8 vCPUs (AMD EPYC).", "a crystal's one-shot HSE06 single point in VASP, after one in r²SCAN+rVV10 (24 atoms): 190 s on 16 vCPUs (AMD EPYC).", "a crystal's r²SCAN+rVV10 relaxation in VASP, with steps from PET-MAD (5 atoms): 461 s on 8 vCPUs (AMD EPYC).", "a crystal's one-shot HSE06 single point in VASP, after one in r²SCAN+rVV10, 2 runs (5 to 12 atoms): 135 to 155 s each on 8 vCPUs (AMD EPYC).", "a crystal's single points in VASP, in r²SCAN+rVV10, r²SCAN, PBEsol and the LDA, with Bader's charges by critic2 (12 atoms): 176 s on 16 vCPUs (AMD EPYC)."]}